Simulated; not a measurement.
{"formula": "CsBiGeS4", "space_group": "P2_1/c", "property": "the gap and the moments in a hybrid functional", "method": {"name": "a hybrid functional, starting from the crystal as relaxed in r²SCAN+rVV10", "program": "dft", "settings": {"hybrid": "r2SCAN0"}, "run_in": "r²SCAN0", "as_run": ["The DFT code calculated the crystal as relaxed in r²SCAN+rVV10, with no atom moved, in r²SCAN0, which has 25% exact exchange at every range, with the rest of exchange and correlation from r²SCAN."], "in_general": "Bands and any moments are made self-consistent in the hybrid from the ground state's magnetic order, with atoms held and without spin–orbit coupling. The less a crystal screens, the more exact exchange it needs. In our tests against 125 nonmagnetic solids' measured gaps, HSE06 was mostly nearer where PBE0 gave under 5 eV, which averaged 0.5 too wide. PBE0 was nearer above. Beyond 6.5 eV both fell short. The DFT code gives the levels and the moments, and our own scripts find the band edges among them.", "caveats": ["Spin–orbit coupling, which is left out, may narrow this gap. In our tests on 266 insulators with bismuth, pooled over methods from PBE and r²SCAN to hybrids and G₀W₀, it took 0.45 eV off the gap in the median, and up to 1.7."]}, "notes": ["The DFT code calculated the crystal as relaxed in r²SCAN+rVV10, with no atom moved, in r²SCAN0, which has 25% exact exchange at every range, with the rest of exchange and correlation from r²SCAN."], "structure": {"cell": {"a": 6.543, "b": 6.847, "c": 18.995, "beta": 111.41}, "sites": [["Cs", "4e", 0.2103, 0.2523, 0.4667], ["Bi", "4e", 0.3166, 0.7054, 0.2766], ["Ge", "4e", 0.1228, 0.2267, 0.6621], ["S", "4e", 0.1471, 0.1689, 0.7806], ["S", "4e", 0.2267, 0.7547, 0.4096], ["S", "4e", 0.3127, 0.5157, 0.1402], ["S", "4e", 0.3007, 0.008, 0.1496]], "relaxed_in": "r²SCAN+rVV10", "starting_structure": "a measured one from the Crystallography Open Database"}, "values": {"band_gap_by_r²SCAN0_in_eV": 3.42}, "notes_on_the_results": {"notes": ["Band gap (r²SCAN0): 3.42 eV, indirect, from a point near k = (0.21, 0.17, 0.25) to the zone-boundary point k = (0.5, 0, −1). The least direct gap is 3.63 eV, at the zone-boundary point k = (0.5, 0, −1). Spin–orbit coupling, which is left out, may narrow this gap. In our tests on 266 insulators with bismuth, pooled over methods from PBE and r²SCAN to hybrids and G₀W₀, it took 0.45 eV off the gap in the median, and up to 1.7. r²SCAN+rVV10's own gap is 2.11 eV, and its least direct gap is 2.24 eV. Here k is in the reciprocal axes of the conventional cell."]}, "run_times": {"this_calculation": ["r²SCAN0 single point with band energies (28 atoms, 12 k-points, bands at 7 k-points): 78 s on 32 vCPUs (Intel Xeon)."]}}